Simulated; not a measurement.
{"formula": "HgAsP", "space_group": "C2", "property": "lattice thermal conductivity", "of": {"temperature_K": 300}, "method": {"name": "the phonons' Boltzmann equation with three-phonon, four-phonon and isotope scattering but none by electrons, and wave-like tunnelling between branches, on forces from r²SCAN+rVV10", "program": "The DFT code, phono3py 4.13 and FourPhonon 1.3, with our own scripts for the force constants", "known_error": "In our tests near 300 K, some in PBEsol, crystals that were too anharmonic for this method or had imaginary modes came out at 0.3 to 4 times the measured value."}, "notes": ["As and P are ordered here on sites with like surroundings, over which a real sample may mix them at random. The conductivity is the ordered model's. Scattering by disorder is left out, so the disordered alloy's may be several times lower, above all where it mixes unlike masses.", "The supercells' electrons are smeared by 0.2 eV, which weakens any anomaly that comes from the Fermi surface.", "Wavevectors q are in the reciprocal axes of the conventional cell.", "The values leave out spin–orbit coupling."], "caution": "Some of these results are doubtful; see the notes after them.", "values": {"conductivity_W_per_m_K": null}, "structure": {"cell": {"a": 6.904, "b": 5.561, "c": 7.248, "beta": 103.66}, "sites": [["Hg", "4c", 0.2305, 0, 0.4914], ["As", "4c", 0.0995, 0.4681, 0.8684], ["P", "4c", 0.1012, 0.0421, 0.8994]], "relaxed_in": "r²SCAN+rVV10", "starting_structure": "a calculated one from the Alexandria database"}, "ground_state": {"method": "r²SCAN+rVV10", "program": "dft", "energy_above_hull_meV_per_atom": 101, "magnetic_order": "none"}, "notes_on_the_results": {"notes": ["The conductivity isn't settled, since at 300 K the calculated widths of its phonons are on average 8.1% of their frequencies, and we trust this perturbation theory only up to 8%. Without four-phonon scattering, whose calculated rates are unsure once they are so high, the mean width would be 5.1%. The fitted force constants give no imaginary phonon.", "The solution itself came to 1.15 W/(m K), as a mean over directions. That and the figures below may be far off, and count as no values. In our tests, crystals that were too anharmonic mostly came out at 0.4 to 0.9 times their measured conductivities, but CuI at 4 times. The force constants were fitted to the forces in 244 randomly displaced supercells, without the long-range forces of Born charges, which need a gap.", "By direction, the solution came to 1.02 W/(m K) along a, 2.13 along b and 0.33 along c, and its principal values are 0.29, 1.02 and 2.13. The lowest lies along the normal to a and b.", "In r²SCAN+rVV10 the crystal has no gap, or one of under 0.1 eV. Heat that electrons carry, which is most of a good metal's, is left out, and so is their scattering of phonons. In our test, InAs, InSb and black phosphorus, whose calculated gaps are under 0.1 eV, came within 13% of their measured conductivities. Cu, TiC and θ-TaN came within 15% of the lattice's part in published calculations that have that scattering, but W was 4 times as high. Al was about 2 to 3.5 times as high as published even without it. TiN, HfN, TaC and NbC, which were checked for their high values, were 4 to 9 times as high as published lattice parts.", "The heat capacity is 1.72 MJ/(m³ K). In displacements as large as classical thermal motion's, the cubic forces are 22% of the harmonic ones. The strongest bonds set that figure, which says little of a loosely held atom. Over all the modes, most of which carry little heat, the phonons' widths are on average 8.1% of their frequencies, and would be 5.1% without four-phonon scattering. Four-phonon collisions make 26% of the scattering of those that carry the heat.", "Half of the heat is carried by phonons below 68 cm⁻¹, and nine tenths below 307, in a spectrum that reaches 381 and whose widest gap runs from 178 to 269. Half is carried by free paths of over 3.2 nm, in modes that hold 7.7% of the heat capacity. Half is carried by phonons that are faster than 1.6 km/s, and half by those that live longer than 1.7 ps. These medians follow whichever modes still carry the heat, so more scattering can raise them. Those figures are of the mean over directions. In the worst one, half of the heat is carried by modes that hold 0.35% of the heat capacity, and the carriers' velocities have a median component that way of 0.82 km/s, and their lifetimes a median of 5.8 ps. In the best, those are 5.0%, 1.6 km/s and 1.5 ps.", "By frequency, in steps of 50 cm⁻¹ from zero, the shares of the heat are 37, 27, 18, 3, 0, 5 and 10%. By branch, counted from the lowest at each wavevector, the first 6 carry 12, 11, 6, 4, 5 and 11%, and the other 12 together 52%.", "These are the 8 modes with the largest shares of the heat on this mesh of 2,106 wavevectors, each with its number of equivalent wavevectors, its frequency, speed and lifetime, and their joint share: branch 2 at q = (0, 1/13, 0), ×2, 5 cm⁻¹, 1.1 km/s, 200 ps, 1.5%; branch 1 at q = (0, 0, 1/9), ×2, 3 cm⁻¹, 0.98 km/s, 130 ps, 0.9%; branch 3 at q = (0, 0, 1/9), ×2, 12 cm⁻¹, 2.2 km/s, 24 ps, 0.8%; branch 2 at q = (0, 1/13, 1/9), ×4, 12 cm⁻¹, 2.0 km/s, 17 ps, 0.8%; branch 1 at q = (1/9, 0, 0), ×2, 4 cm⁻¹, 1.7 km/s, 34 ps, 0.7%; branch 1 at q = (0, 1/13, 0), ×2, 3 cm⁻¹, 0.74 km/s, 190 ps, 0.6%; branch 3 at q = (1/9, 1/13, 0), ×4, 18 cm⁻¹, 2.1 km/s, 11 ps, 0.6%; branch 3 at q = (1/9, 1/13, −1/9), ×4, 20 cm⁻¹, 2.2 km/s, 9.2 ps, 0.5%. The modes nearest Γ also stand for the longer waves that the mesh misses, so their shares, and those of the lowest frequencies, depend on the mesh. The four-phonon rates are sampled at random, so the lifetime and share of a mode that is scattered mostly that way can be far off.", "It would be 71% higher without four-phonon scattering, the same with one isotope of each element, and 21% lower by relaxation times, which treat every collision as resisting the flow. The rise without four-phonon scattering is more than those collisions' share suggests, partly since it rests on modes with little other scattering, which are sampled coarsely. Tunnelling between modes gives 12% of it, or 0.13 W/(m K), which is left out of the shares of the heat above. Our own correction for the longest sound waves, which phono3py's mesh samples poorly, gives 4% of the conductivity. In grains of 100 nm, whose walls scatter every phonon, it is 1.08 W/(m K), or 94% as much. That includes 0.13 W/(m K) of tunnelling, which was calculated again with the walls' scattering added to the modes' widths. Of the heat in those grains, tunnelling aside, half is carried below 71 cm⁻¹ and nine tenths below 312, and the lowest three branches carry 25%. With tunnelling, the conductivity within such a grain is 0.97 W/(m K) along a, 2.02 along b and 0.30 along c. Tunnelling isn't calculated again for the mean values without four-phonon scattering and with one isotope of each element, but is held at 0.13 W/(m K).", "By the fitted force constants, the lowest optical mode at Γ is 25 cm⁻¹, with 55% of its kinetic energy on Hg, 31% on As and 13% on P; and the lowest mode of the waves that double the cell, at q = (0, 0, 1/2), is 15 cm⁻¹, moving the atoms mostly along b, with 100% of its kinetic energy on Hg. Under 40 cm⁻¹ the fit can be off by tens of cm⁻¹, and can hide a weak instability. A mode can be low because its atoms are heavy, so these shares needn't show which atom is held most loosely.", "At 300 K its phonons are strongly damped. Heat then also shifts their frequencies, which is left out, and can change the value by a third or more.", "Its harmonic spectrum, by frozen waves, leaves it unsettled whether any mode is imaginary.", "The remaining notes are on the crystal's structure and ground state.", "The crystal's relaxation moved far from the starting structure."]}, "run_times": {"this_property": ["Drawing of randomly displaced supercells: 2 s on 4 vCPUs (AMD EPYC).", "r²SCAN+rVV10 single point, 248 runs: from 6 s (18 atoms, 45 k-points) to 67 s (30 atoms, 48 k-points) on 16 vCPUs, summing to 1.7 h.", "phono3py and FourPhonon, phonon Boltzmann transport with three-phonon scattering and randomly sampled four-phonon processes, after a fit of force constants to given forces (6 atoms, 2,106 three-phonon q-points): 8.4 min on 16 vCPUs (AMD EPYC).", "Together these used 30 vCPU-hours."]}}